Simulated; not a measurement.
{"formula": "Cs2CuBr2Cl2", "space_group": "Cmce", "property": "Bader charges", "method": {"name": "r²SCAN+U+rVV10 (U = 3 eV on Cu), with Bader's analysis of the density", "program": "our DFT code", "known_error": "In our tests on over 100 crystals, our DFT code's and VASP's mean charges of an element differed by 0.01 e in the median, and by about 0.3 e at most, in perchlorates, where our DFT code's match a calculation with all the electrons."}, "notes": ["A Bader charge is not an oxidation state: in a salt it's usually smaller, and in an alloy it also counts how the atoms share the space.", "Our own script averages the atoms' charges, and gives any maximum of the density on a bond between two like atoms of a non-metal or metalloid to those atoms.", "The remaining notes are on the crystal's structure and ground state.", "In our tests on five chlorides and bromides, the gap in r²SCAN with a U was up to 1.5 eV too narrow.", "r²SCAN+U+rVV10 can choose the wrong magnetic order, or give one to a crystal that really has none."], "caution": "The crystal's structure or ground state is in some doubt; see the notes after the results.", "structure": {"cell": {"a": 16.795, "b": 7.397, "c": 7.398}, "sites": [["Cs", "8d", 0.3641, 0, 0], ["Cu", "4a", 0, 0, 0], ["Br", "8d", 0.1494, 0, 0], ["Cl", "8f", 0, 0.216, 0.216]], "relaxed_in": "r²SCAN+U+rVV10 (U = 3 eV on Cu)", "starting_structure": "a calculated one, made by putting other elements into a structure from the Materials Project or the Crystallography Open Database and relaxing it with the learned potential PET-OMat"}, "values": {"mean_charges_e": {"Cs": 0.85, "Cu": 0.92, "Br": -0.65, "Cl": -0.67}, "mean_basin_volumes_Å3": {"Cs": 37.4, "Cu": 12.0, "Br": 40.6, "Cl": 27.6}}, "ground_state": {"method": "r²SCAN+U+rVV10", "program": "our DFT code", "energy_above_hull_meV_per_atom": 0, "magnetic_order": "ferromagnetic", "kind_of_order_is_decided_in_this_method": false}, "notes_on_the_results": {"notes": ["The basins leave out 3% of the cell, where the density is under 0.001 electrons per bohr³.", "The remaining notes are on the crystal's structure and ground state.", "The magnetic order is undecided, since the lowest states are too close to rank with confidence."]}, "run_times": {"this_property": ["Our DFT code, r²SCAN+U+rVV10 single point with Bader charges (14 atoms, 96 k-points, spin-polarised): 29 s on 16 vCPUs (AMD EPYC)."]}}